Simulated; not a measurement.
{"material": "amorphous SiO₂/largely crystalline HfO₂ with an oxide layer of 75% V and 25% Y", "family": "dipole layers between amorphous silica and largely crystalline hafnia", "design": {"dopant": "V", "codopant": "Y", "share": 25}, "added_cations_1e14_per_cm2": {"V": 5.44, "Y": 1.81}, "method": "Learned potentials made this structure. NEP89 quenched the two films, and PET-MAD relaxed them, and then, with every mass set to 25 u, melted the middle of the stack at 5000 K, held it at 3200 K for 4.5 ps, cooled it to 1400 K in 9 ps and then to 100 K, and relaxed it. r²SCAN at 500 eV (PAW, Γ point, dipole correction) then relaxed it for up to 12 steps, towards 0.12 eV/Å. Atoms tagged 0 stayed where the potentials put them, and those tagged 2 moved as one body. The undoped stacks' and crystalline oxides' values were calculated beforehand in the DFT code, with the same PAW files. A threshold shift is the vacuum step of a blank, which is the same stack with a layer of HfO₂, less this stack's.", "check_against_measurements": "This method missed its check: for six elements, differences between mean shifts were 0.32 V off, where 0.25 was allowed and predicting no change gives 0.44. That supports a large change's direction, and not its size. The other quantities are unchecked. No measured shift was compared for V. Measured with Y alone, in other stacks: −0.14 V for 0.1 nm of its oxide, and −0.22 V for 0.7 nm (Zheng et al., IEEE Transactions on Electron Devices, 2022).", "limits": "There is no silicon channel, gate metal or fixed charge, and the layer was put at the interface by hand. The potentials have no explicit long-range electrostatics. PET-MAD's energies favour large dipoles more than r²SCAN's do, so it probably exaggerates differences between layers. The slab's free faces can set its gap. The melt's height is fixed by an assumed volume for each oxide, which the added thickness mostly repeats.", "note": "This is one small glass. Its step scatters from glass to glass by 0.6 to 1.2 V, depending on the layer, so only the mean of many is a prediction. A state's shares are as the DFT code divides it among the atoms, and another division would give other shares.", "zero_of_the_shifts": "The blank only adds HfO₂ to HfO₂, which should shift nothing, yet its vacuum step lies 0.26 ± 0.05 V from that of the stack with no layer, for an unknown cause. So the zero of these shifts is unsure by about that much, and those from the blank were mostly more negative than the measured ones.", "threshold_shift_of_all_cells_V": {"mean": -0.318, "standard_error": 0.074, "cells": 126, "mean_from_the_stack_with_no_layer": -0.05}, "r2SCAN": {"vacuum_step_hafnia_less_silica_eV": -1.476, "slab_gap_eV": 2.169, "highest_filled_state_shares": {"O": 0.96, "Si": 0.03, "Hf": 0.0, "V": 0.0, "Y": 0.01}, "lowest_empty_state_shares": {"O": 0.26, "Si": 0.02, "Hf": 0.0, "V": 0.71, "Y": 0.0}, "threshold_shift_V": 0.137, "largest_force_left_eV_per_angstrom": 0.107, "dopants": {"V": {"effective_coordination_number": 3.76, "oxygen_bond_angstrom": 1.728, "share_of_its_oxygens_on_Si": 0.22, "share_of_its_oxygens_on_Hf": 0.35}, "Y": {"effective_coordination_number": 4.8, "oxygen_bond_angstrom": 2.235, "share_of_its_oxygens_on_Si": 0.5, "share_of_its_oxygens_on_Hf": 0.0}}, "Si_O_Si_bridges": 44, "oxygens_on_one_Si": 8, "O_O_bonds": 0}, "structure_from_the_learned_potentials": {"cell_angstrom": [10.5, 10.5, 30.0], "elements": "O Si O O O O Si O O O Si O O O Si O O Si O Si O Si O O O Si O Si Si O Si Si O O O O Si O O O O O Si O O O O O Si Si Si Si O O O O O O O O Si O O Si Si Si O O Si O Si O Hf O O O Hf Hf Hf O O O Hf Hf O O O Hf Hf O O Hf O O O O Hf O O Hf Hf Hf O O O O O O Hf O Hf O O O O O Hf O Hf Hf O Hf O Hf O O O O O O Hf O Hf O O O O O Hf Hf O O O O V O O O V O O O O O V V O Y V O Y V O O O O O O O O", "tags": "10101111011001011011101010001011110111000010000100101010010000010110110022222221112212211212111112211222112221112121212121212121221122121211121111111111111111111111111111", "positions_angstrom": [[9.73, 4.477, 11.813], [9.276, 6.598, 8.858], [4.023, 9.913, 11.752], [2.996, 5.014, 5.141], [9.8, 2.318, 13.309], [8.562, 6.569, 12.965], [8.999, 6.238, 14.49], [9.923, 10.483, 11.92], [1.563, 6.036, 6.872], [8.885, 6.414, 10.393], [0.963, 0.33, 11.598], [9.256, 2.443, 7.426], [2.486, 1.594, 8.866], [7.915, 0.407, 13.401], [8.118, 1.306, 7.315], [6.748, 10.337, 11.08], [5.874, 3.978, 12.249], [5.619, 5.34, 8.412], [5.616, 2.081, 10.568], [3.192, 9.316, 10.467], [9.793, 4.78, 14.419], [3.418, 9.474, 7.395], [3.613, 2.658, 12.398], [8.483, 7.932, 8.34], [5.573, 1.29, 13.095], [4.455, 5.193, 5.844], [5.246, 6.572, 5.482], [1.819, 4.564, 6.208], [8.994, 1.185, 12.471], [4.248, 5.209, 7.502], [5.191, 2.506, 12.084], [1.532, 2.646, 9.674], [10.213, 7.243, 14.961], [3.64, 10.14, 16.248], [0.328, 7.123, 8.804], [3.608, 5.259, 12.143], [6.524, 10.497, 12.709], [2.301, 3.793, 10.509], [0.644, 3.569, 8.713], [4.739, 2.2, 7.558], [10.146, 8.079, 6.43], [4.772, 8.794, 6.819], [9.642, 6.13, 11.801], [6.522, 4.073, 7.893], [7.016, 1.912, 6.281], [3.622, 9.763, 8.998], [6.17, 6.789, 7.94], [8.214, 1.909, 11.21], [5.922, 2.996, 6.802], [5.887, 7.631, 6.567], [7.01, 1.272, 10.303], [8.675, 8.676, 6.914], [1.628, 9.647, 10.689], [8.685, 10.321, 6.963], [0.776, 1.71, 10.731], [0.257, 4.085, 6.105], [2.465, 3.141, 6.73], [6.214, 9.082, 17.419], [2.119, 8.528, 7.248], [7.323, 1.287, 8.729], [10.026, 3.853, 7.559], [3.101, 0.407, 6.662], [5.366, 3.873, 5.542], [5.175, 5.292, 11.604], [0.922, 7.451, 7.311], [10.294, 3.843, 13.179], [5.767, 6.726, 12.076], [9.201, 5.213, 7.959], [2.67, 3.93, 12.058], [5.333, 5.238, 9.988], [3.167, 1.871, 7.41], [7.318, 8.254, 6.076], [9.755, 2.43, 23.329], [8.4, 9.434, 24.79], [3.149, 5.93, 24.8], [8.4, 5.929, 24.791], [9.768, 5.929, 23.323], [7.098, 4.177, 24.429], [9.768, 9.431, 23.321], [9.514, 5.875, 21.221], [5.672, 6.182, 17.333], [9.526, 0.757, 19.236], [1.853, 7.679, 24.43], [7.105, 7.68, 24.421], [1.823, 6.037, 20.251], [8.341, 0.694, 22.839], [5.95, 2.432, 24.858], [0.319, 2.415, 19.637], [8.282, 7.572, 20.725], [3.092, 4.172, 22.848], [1.718, 2.479, 21.066], [1.845, 0.682, 24.437], [4.149, 5.893, 21.21], [4.252, 9.575, 21.192], [7.035, 9.262, 20.485], [9.936, 10.161, 15.114], [5.467, 9.645, 19.112], [0.698, 2.43, 24.859], [5.62, 4.178, 23.045], [5.656, 2.502, 19.639], [2.959, 4.186, 20.672], [4.516, 5.93, 23.327], [0.372, 4.177, 23.046], [5.96, 5.935, 24.849], [3.326, 9.223, 18.711], [9.502, 2.444, 21.18], [3.104, 7.682, 22.845], [5.619, 0.684, 23.045], [4.503, 2.431, 23.336], [4.43, 4.203, 19.318], [2.922, 0.673, 20.723], [3.144, 6.308, 15.822], [5.961, 9.428, 24.851], [1.649, 8.769, 14.913], [5.63, 7.682, 23.033], [1.514, 0.733, 19.24], [7.098, 0.683, 24.428], [2.246, 1.608, 16.953], [4.515, 9.432, 23.329], [0.204, 9.567, 19.383], [3.141, 2.433, 24.818], [3.222, 7.786, 20.688], [8.342, 4.171, 22.841], [8.224, 4.211, 20.75], [0.708, 5.934, 24.853], [1.693, 9.219, 20.725], [3.149, 9.433, 24.801], [4.241, 2.417, 21.184], [0.372, 0.684, 23.046], [3.09, 0.694, 22.85], [5.753, 5.813, 19.411], [3.56, 7.847, 13.41], [1.847, 4.177, 24.436], [8.392, 2.432, 24.808], [1.886, 3.629, 18.83], [0.382, 7.681, 23.036], [1.355, 3.96, 16.117], [8.355, 7.682, 22.836], [8.062, 0.622, 20.687], [7.458, 7.608, 17.08], [9.462, 9.479, 21.138], [0.708, 9.427, 24.852], [10.072, 7.6, 19.535], [7.601, 6.885, 18.907], [0.058, 8.913, 15.82], [7.824, 6.408, 15.536], [6.975, 5.893, 21.066], [6.95, 4.042, 19.152], [2.418, 3.32, 17.103], [4.919, 7.645, 19.595], [5.818, 9.172, 13.297], [3.777, 7.796, 10.73], [0.656, 6.077, 17.834], [6.998, 2.42, 21.117], [4.57, 5.459, 16.079], [0.263, 5.928, 19.35], [9.859, 4.27, 19.34], [1.703, 6.67, 14.111], [4.711, 8.113, 12.256], [6.719, 0.856, 19.134], [3.189, 10.082, 14.019], [2.69, 10.395, 17.563], [9.247, 8.533, 17.091], [5.302, 5.331, 14.677], [4.189, 0.969, 19.061], [1.109, 9.548, 17.386], [1.764, 0.58, 12.946], [0.581, 6.694, 12.218], [1.456, 4.033, 13.141], [4.027, 3.79, 16.614]]}, "structure_after_r2SCAN": {"cell_angstrom": [10.5, 10.5, 30.0], "elements": "O Si O O O O Si O O O Si O O O Si O O Si O Si O Si O O O Si O Si Si O Si Si O O O O Si O O O O O Si O O O O O Si Si Si Si O O O O O O O O Si O O Si Si Si O O Si O Si O Hf O O O Hf Hf Hf O O O Hf Hf O O O Hf Hf O O Hf O O O O Hf O O Hf Hf Hf O O O O O O Hf O Hf O O O O O Hf O Hf Hf O Hf O Hf O O O O O O Hf O Hf O O O O O Hf Hf O O O O V O O O V O O O O O V V O Y V O Y V O O O O O O O O", "tags": "10101111011001011011101010001011110111000010000100101010010000010110110022222221112212211212111112211222112221112121212121212121221122121211121111111111111111111111111111", "positions_angstrom": [[9.743, 4.41, 11.797], [9.276, 6.598, 8.858], [4.032, 9.87, 11.754], [2.996, 5.014, 5.141], [9.794, 2.245, 13.303], [8.573, 6.484, 12.949], [9.008, 6.159, 14.474], [9.927, 10.42, 11.905], [1.563, 6.036, 6.872], [8.899, 6.383, 10.389], [0.967, 0.286, 11.592], [9.256, 2.443, 7.426], [2.486, 1.594, 8.866], [7.91, 0.314, 13.39], [8.118, 1.306, 7.315], [6.721, 10.297, 11.066], [5.883, 3.943, 12.233], [5.619, 5.34, 8.412], [5.61, 2.047, 10.554], [3.205, 9.289, 10.459], [9.798, 4.7, 14.407], [3.418, 9.474, 7.395], [3.62, 2.619, 12.382], [8.483, 7.932, 8.34], [5.597, 1.27, 13.078], [4.455, 5.193, 5.844], [5.246, 6.572, 5.482], [1.819, 4.564, 6.208], [8.99, 1.107, 12.471], [4.248, 5.209, 7.502], [5.195, 2.475, 12.068], [1.517, 2.626, 9.674], [10.217, 7.169, 14.937], [3.641, 10.046, 16.245], [0.328, 7.123, 8.804], [3.611, 5.216, 12.145], [6.504, 10.453, 12.695], [2.291, 3.766, 10.508], [0.644, 3.569, 8.713], [4.739, 2.2, 7.558], [10.146, 8.079, 6.43], [4.772, 8.794, 6.819], [9.656, 6.063, 11.787], [6.522, 4.073, 7.893], [7.016, 1.912, 6.281], [3.622, 9.763, 8.998], [6.17, 6.789, 7.94], [8.204, 1.843, 11.221], [5.922, 2.996, 6.802], [5.887, 7.631, 6.567], [7.0, 1.234, 10.3], [8.675, 8.676, 6.914], [1.642, 9.605, 10.693], [8.685, 10.321, 6.963], [0.773, 1.664, 10.72], [0.257, 4.085, 6.105], [2.465, 3.141, 6.73], [6.23, 8.99, 17.387], [2.119, 8.528, 7.248], [7.323, 1.287, 8.729], [10.026, 3.853, 7.559], [3.101, 0.407, 6.662], [5.366, 3.873, 5.542], [5.175, 5.257, 11.601], [0.922, 7.451, 7.311], [10.298, 3.768, 13.166], [5.771, 6.688, 12.074], [9.201, 5.213, 7.959], [2.673, 3.886, 12.052], [5.314, 5.227, 9.983], [3.167, 1.871, 7.41], [7.318, 8.254, 6.076], [9.817, 2.358, 23.313], [8.462, 9.362, 24.774], [3.211, 5.858, 24.784], [8.462, 5.857, 24.775], [9.83, 5.857, 23.307], [7.16, 4.105, 24.413], [9.83, 9.359, 23.305], [9.591, 5.81, 21.196], [5.672, 6.064, 17.322], [9.594, 0.676, 19.234], [1.915, 7.608, 24.414], [7.167, 7.608, 24.405], [1.883, 5.964, 20.214], [8.403, 0.622, 22.823], [6.012, 2.36, 24.842], [0.392, 2.335, 19.623], [8.336, 7.499, 20.703], [3.154, 4.1, 22.832], [1.778, 2.411, 21.054], [1.907, 0.61, 24.421], [4.212, 5.805, 21.185], [4.319, 9.506, 21.172], [7.108, 9.185, 20.465], [9.971, 10.092, 15.123], [5.522, 9.555, 19.097], [0.759, 2.358, 24.843], [5.682, 4.106, 23.029], [5.725, 2.422, 19.613], [3.025, 4.111, 20.646], [4.577, 5.858, 23.311], [0.434, 4.106, 23.03], [6.022, 5.863, 24.833], [3.368, 9.109, 18.704], [9.568, 2.367, 21.161], [3.166, 7.61, 22.829], [5.681, 0.612, 23.029], [4.565, 2.359, 23.32], [4.485, 4.118, 19.291], [2.997, 0.606, 20.715], [3.159, 6.14, 15.777], [6.023, 9.357, 24.835], [1.667, 8.661, 14.94], [5.692, 7.61, 23.017], [1.584, 0.64, 19.243], [7.16, 0.611, 24.412], [2.237, 1.494, 16.947], [4.577, 9.36, 23.313], [0.278, 9.485, 19.414], [3.203, 2.361, 24.802], [3.282, 7.709, 20.677], [8.404, 4.099, 22.825], [8.288, 4.136, 20.737], [0.77, 5.862, 24.838], [1.761, 9.133, 20.735], [3.211, 9.361, 24.785], [4.31, 2.34, 21.156], [0.433, 0.612, 23.03], [3.152, 0.622, 22.834], [5.798, 5.728, 19.414], [3.557, 7.761, 13.394], [1.909, 4.105, 24.42], [8.454, 2.36, 24.792], [1.957, 3.547, 18.797], [0.444, 7.609, 23.02], [1.4, 3.844, 16.075], [8.417, 7.61, 22.82], [8.127, 0.547, 20.669], [7.443, 7.489, 17.058], [9.525, 9.403, 21.132], [0.769, 9.355, 24.836], [10.12, 7.53, 19.496], [7.647, 6.803, 18.886], [0.061, 8.828, 15.835], [7.824, 6.3, 15.511], [7.042, 5.821, 21.055], [7.013, 3.973, 19.15], [2.453, 3.201, 17.07], [4.996, 7.572, 19.61], [5.784, 9.138, 13.303], [3.782, 7.769, 10.714], [0.703, 5.982, 17.806], [7.061, 2.349, 21.095], [4.598, 5.32, 16.058], [0.312, 5.856, 19.328], [9.928, 4.194, 19.34], [1.704, 6.589, 14.103], [4.708, 8.066, 12.25], [6.772, 0.764, 19.134], [3.166, 10.009, 14.035], [2.717, 10.292, 17.58], [9.237, 8.399, 17.025], [5.357, 5.2, 14.668], [4.233, 0.874, 19.032], [1.125, 9.44, 17.404], [1.759, 0.535, 12.948], [0.596, 6.618, 12.204], [1.458, 3.956, 13.13], [4.08, 3.644, 16.587]]}, "run_times": ["melt and quench of 2 cells with the learned potential PET-MAD, 64 runs (170 atoms): 2,615 to 6,395 s each on 4 vCPUs (AMD EPYC, Intel Xeon).", "r²SCAN relaxation, 128 runs (170 atoms): 99 to 728 s each on 16 vCPUs (AMD EPYC, Intel Xeon).", "HSE06 single point, 4 runs (170 atoms): 606 to 1,028 s each on 16 vCPUs (AMD EPYC, Intel Xeon)."]}